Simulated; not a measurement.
{"formula": "BaSm2ZnO5", "space_group": "Pnma", "property": "the electronic and static permittivities, Born charges and optical vibrations at Γ", "method": {"name": "the dielectric response, starting from the crystal as relaxed in r²SCAN0", "program": "our DFT code", "run_in": "r²SCAN0", "by_quantity": ["birefringence: r²SCAN0, of the electrons alone, at long wavelengths; in size", "refractive index: r²SCAN0, of the electrons alone, at long wavelengths"], "in_general": "Perturbation theory gives the electronic permittivity and, except in most magnets, the Born charges. Where it can't take the ground state's functional, another stands in. Harmonic vibrations give the ions' part. Against measurements, r²SCAN's electronic permittivity was typically 5% off (HSE06's 2%), at worst 31% high or 66% low, and the top frequency 3%. Across 120 crystals, r²SCAN's static permittivity was typically 4% off below 20, and 21% above. Our DFT code gives the electrons' response and force constants. A repeat uses VASP. Our own scripts take slopes where runs give only forces or Berry phases, impose symmetry and sum rules, find the modes, and apply Gonze and Lee's formulas.", "caveats": ["Our DFT code calculated the response to a field and the vibrations at Γ by perturbation theory in r²SCAN0, for the relaxed crystal. The force constants come from a coarser k-mesh than usual, and are corrected by the change that r²SCAN shows between the two. The field's k-mesh was a little too coarse. So the response is corrected by two thirds of the change that r²SCAN shows from that mesh to a converged one, since HSE06's electronic permittivity changed by about that share in our tests.", "Our PAW files hold the 4f electrons of Sm in the core, as those of a trivalent ion, so its 4f moments and levels are left out unless a method treats that shell by name."]}, "values": {"electronic_permittivity": 3.89, "static_permittivity": 20.0, "refractive_index": 1.973, "birefringence": 0.021, "lowest_optical_vibration_at_Γ_in_cm⁻¹": 52, "highest_vibration_at_Γ_without_the_longitudinal_shift_in_cm⁻¹": 609, "highest_vibration_at_Γ_with_the_longitudinal_shift_in_cm⁻¹": 612}, "structure": {"cell": {"a": 12.509, "b": 5.782, "c": 7.182}, "sites": [["Ba", "4c", 0.0993, 0.25, 0.0754], ["Sm", "4c", 0.2077, 0.25, 0.6182], ["Sm", "4c", 0.4253, 0.25, 0.8981], ["Zn", "4c", 0.3503, 0.25, 0.309], ["O", "4c", 0.4011, 0.25, 0.5675], ["O", "8d", 0.0659, 0.5065, 0.6684], ["O", "8d", 0.2252, 0.005, 0.3528]], "relaxed_in": "r²SCAN0", "starting_structure": "a measured one from the Crystallography Open Database"}, "notes_on_the_results": {"notes": ["Our DFT code calculated the response to a field and the vibrations at Γ by perturbation theory in r²SCAN0, for the relaxed crystal. The force constants come from a coarser k-mesh than usual, and are corrected by the change that r²SCAN shows between the two. The field's k-mesh was a little too coarse. So the response is corrected by two thirds of the change that r²SCAN shows from that mesh to a converged one, since HSE06's electronic permittivity changed by about that share in our tests. Uncorrected, its mean is 3.85.", "Electronic permittivity ε∞, with the ions held: 3.94 along a, 3.88 along b and 3.86 along c, with a mean of 3.89. Well below the gap and above the vibrations, the mean gives a refractive index of 1.973, and the birefringence is 0.021.", "Born charges in e, as means over directions, with their range over an element's sites: Ba +2.74, Sm +3.77 to +3.85, Zn +2.13, O −2.54 to −2.46.", "Static permittivity, with the ions free and the cell held: 18.6 along a, 23.3 along b and 18.1 along c, with a mean of 20.0. Of the 16.1 that the ions add to the mean, 2.42 comes from the vibration at 79 cm⁻¹ (kinetic energy 50% O and 39% Ba), 2.03 from that at 306 cm⁻¹ (80% O and 11% Zn) and 1.82 from that at 214 cm⁻¹ (90% O). The lowest vibration that adds 0.1 or more is at 68 cm⁻¹ (78% Ba and 19% Sm), and adds 0.36. The polar vibrations' mean frequency, weighted by what each adds and taken over inverse squares, is 127 cm⁻¹.", "Optical vibrations at Γ, without the longitudinal shift, run from 52 to 609 cm⁻¹, and number 105. The lowest one's kinetic energy is 45% Sm, 28% Ba and 20% O, and the highest one's 99% O. With the field that a long polar wave brings, the highest frequency in any direction is 612 cm⁻¹."]}, "run_times": {"this_calculation": ["Our DFT code, r²SCAN0 DFPT Γ-point phonons with their ground state (36 atoms, 8 k-points): 40 min on 32 vCPUs (AMD EPYC).", "Our DFT code, r²SCAN DFPT Γ-point phonons with their ground state, 2 runs (36 atoms): 7.2 min (16 k-points) and 9.3 min (8 k-points) on 16 vCPUs (AMD EPYC).", "Our DFT code, r²SCAN0 single point (36 atoms, 6 k-points): 73 s on 16 vCPUs (AMD EPYC).", "Our DFT code, r²SCAN0 DFPT permittivity and Born charges with their ground state (36 atoms, 6 k-points): 10 min on 16 vCPUs (AMD EPYC).", "Our DFT code, r²SCAN DFPT permittivity and Born charges with their ground state, 2 runs (36 atoms): 61 s (6 k-points) and 4.3 min (16 k-points, 72-point k-mesh for the field's response in a reduced basis) on 16 vCPUs (AMD EPYC).", "Together these used 30 vCPU-hours."]}}